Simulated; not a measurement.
{"material": "amorphous SiO₂/largely crystalline HfO₂ with an oxide layer of 75% Ta and 25% Dy", "family": "dipole layers between amorphous silica and largely crystalline hafnia", "design": {"dopant": "Dy", "codopant": "Ta", "share": 75}, "added_cations_1e14_per_cm2": {"Dy": 1.81, "Ta": 5.44}, "method": "Learned potentials made this structure. NEP89 quenched the two films, and PET-MAD relaxed them, and then, with every mass set to 25 u, melted the middle of the stack at 5000 K, held it at 3200 K for 4.5 ps, cooled it to 1400 K in 9 ps and then to 100 K, and relaxed it. r²SCAN in our DFT code at 500 eV (PAW, Γ point, dipole correction) then relaxed it for up to 12 steps, towards 0.12 eV/Å. Atoms tagged 0 stayed where the potentials put them, and those tagged 2 moved as one body. The undoped stacks' and crystalline oxides' values were calculated beforehand in our DFT code, with the same PAW files. A threshold shift is the vacuum step of a blank, which is the same stack with a layer of HfO₂, less this stack's. The learned potential is poor for open 4f shells, so it melted Y in place of Dy, and only the DFT relaxation tells the two apart. There Dy is trivalent, with its 4f electrons held in the core, so their levels are left out of the gap.", "check_against_measurements": "This method missed its check: for six elements, differences between mean shifts were 0.32 V off, where 0.25 was allowed and predicting no change gives 0.44. That supports a large change's direction, and not its size. The other quantities are unchecked. Measured with Dy alone, in other stacks: about −0.25 V from a 1 nm cap, of which an unknown share reached the interface (Van Elshocht et al., Journal of Vacuum Science and Technology B 27, 209, 2009).", "limits": "There is no silicon channel, gate metal or fixed charge, and the layer was put at the interface by hand. The potentials have no explicit long-range electrostatics. PET-MAD's energies favour large dipoles more than r²SCAN's do, so it probably exaggerates differences between layers. The slab's free faces can set its gap. The melt's height is fixed by an assumed volume for each oxide, which the added thickness mostly repeats.", "note": "This is one small glass. Its step scatters from glass to glass by 0.6 to 1.2 V, depending on the layer, so only the mean of many is a prediction. A state's shares are as our DFT code divides it among the atoms, and another division would give other shares.", "caution": "Some of these results are doubtful; see the notes after them.", "zero_of_the_shifts": "The blank only adds HfO₂ to HfO₂, which should shift nothing, yet its vacuum step lies 0.26 ± 0.05 V from that of the stack with no layer, for an unknown cause. So the zero of these shifts is unsure by about that much, and those from the blank were mostly more negative than the measured ones. This layer's mean shift is negative from the blank and positive from the stack with no layer, so the calculation doesn't show which way it moves a threshold.", "threshold_shift_of_all_cells_V": {"mean": -0.129, "standard_error": 0.079, "cells": 127, "mean_from_the_stack_with_no_layer": 0.136}, "r2SCAN": {"vacuum_step_hafnia_less_silica_eV": -1.097, "slab_gap_eV": 4.274, "highest_filled_state_shares": {"O": 0.96, "Si": 0.01, "Hf": 0.03, "Ta": 0.0, "Dy": 0.0}, "lowest_empty_state_shares": {"O": 0.39, "Si": 0.01, "Hf": 0.03, "Ta": 0.57, "Dy": 0.01}, "threshold_shift_V": -0.809, "largest_force_left_eV_per_angstrom": 0.105, "dopants": {"Dy": {"effective_coordination_number": 5.94, "oxygen_bond_angstrom": 2.269, "share_of_its_oxygens_on_Si": 0.0, "share_of_its_oxygens_on_Hf": 0.69}, "Ta": {"effective_coordination_number": 5.09, "oxygen_bond_angstrom": 1.944, "share_of_its_oxygens_on_Si": 0.24, "share_of_its_oxygens_on_Hf": 0.4}}, "Si_O_Si_bridges": 43, "oxygens_on_one_Si": 10, "O_O_bonds": 0}, "structure_from_the_learned_potentials": {"cell_angstrom": [10.5, 10.5, 30.0], "elements": "O O O O O Si O Si O O O O Si O Si O Si O Si O O O O Si O Si Si Si O Si O O O Si O Si Si O Si Si O O Si O O Si O Si O O O O O O O Si Si O O O O Si O O O O O O Si O O Si O Hf O O O O Hf Hf O O Hf O O Hf O O Hf O Hf O O O O O Hf O Hf O O O O O O O Hf O O O Hf Hf Hf O O Hf O Hf Hf O O O Hf Hf Hf O O O O O O Hf Hf Hf O O Hf O O O O O O Hf O O Ta Ta O O O O O Ta Ta O O O O Dy Ta O O Dy O O O O O Ta", "tags": "00010111010101100110000000010110111000000010110111001100010111111011110112222121121122112121222212112222122121122112121222111122211211121111121211111111111111111111111111", "positions_angstrom": [[1.98, 3.914, 8.102], [7.871, 2.614, 8.22], [5.545, 5.747, 6.724], [4.756, 7.687, 10.199], [4.013, 0.08, 6.144], [2.233, 2.268, 11.328], [4.183, 5.018, 11.206], [10.308, 4.204, 11.488], [9.98, 6.447, 5.342], [7.548, 5.414, 13.7], [4.756, 4.007, 8.491], [3.55, 5.301, 19.108], [0.583, 4.335, 8.831], [6.717, 9.306, 10.488], [3.843, 8.383, 11.336], [0.914, 9.46, 9.081], [7.845, 2.907, 6.605], [0.963, 3.102, 11.83], [2.08, 10.404, 9.648], [8.814, 4.104, 6.084], [8.344, 1.584, 5.769], [6.611, 7.559, 8.401], [1.002, 4.284, 5.688], [5.262, 9.753, 6.76], [1.362, 9.98, 6.568], [8.335, 0.04, 6.292], [10.143, 5.045, 6.182], [6.956, 2.225, 11.529], [5.351, 8.254, 6.136], [6.309, 5.924, 14.587], [7.553, 2.91, 12.856], [2.798, 0.661, 8.395], [9.77, 4.476, 12.987], [6.32, 9.815, 11.999], [3.26, 1.868, 12.532], [9.176, 7.733, 5.98], [5.084, 4.227, 6.922], [10.095, 8.07, 7.277], [2.203, 3.553, 6.514], [0.196, 9.522, 7.633], [6.27, 3.27, 6.354], [4.989, 9.603, 8.347], [3.501, 2.863, 16.627], [9.394, 0.018, 7.547], [8.138, 1.638, 10.539], [4.556, 3.823, 10.128], [2.123, 1.965, 6.209], [3.772, 5.777, 12.603], [6.104, 0.917, 11.92], [5.944, 3.179, 10.683], [6.756, 10.362, 6.631], [8.835, 9.25, 5.363], [3.116, 7.226, 12.16], [8.736, 1.678, 17.168], [10.26, 2.956, 9.004], [2.582, 0.539, 6.796], [6.294, 7.138, 6.854], [2.923, 9.42, 10.57], [7.734, 7.048, 6.173], [4.766, 9.316, 12.315], [8.863, 3.999, 10.669], [8.374, 4.031, 13.735], [6.64, 7.41, 15.146], [2.648, 5.163, 13.591], [1.512, 0.992, 10.668], [10.331, 5.324, 7.785], [3.245, 2.88, 10.237], [0.64, 5.049, 10.309], [8.755, 2.776, 9.564], [5.52, 0.355, 14.459], [3.7, 4.014, 6.106], [5.806, 8.58, 9.352], [0.278, 1.557, 15.753], [1.809, 7.383, 23.13], [5.307, 0.7, 24.658], [0.059, 1.014, 22.832], [5.306, 3.507, 24.596], [5.338, 4.969, 20.921], [8.81, 2.133, 23.125], [5.301, 1.214, 19.22], [10.268, 10.415, 18.337], [1.807, 0.701, 24.653], [3.541, 3.93, 20.64], [2.096, 6.567, 17.326], [5.31, 8.76, 24.604], [5.31, 7.384, 23.135], [4.998, 2.509, 17.259], [3.494, 10.486, 18.691], [3.56, 10.049, 24.23], [1.858, 7.613, 20.909], [0.06, 10.051, 24.228], [1.243, 9.378, 16.482], [3.558, 1.015, 22.838], [8.809, 5.948, 24.655], [5.304, 5.947, 24.658], [7.063, 8.792, 22.653], [1.875, 1.336, 19.205], [0.058, 6.267, 22.836], [8.701, 1.154, 19.204], [5.316, 7.68, 21.038], [1.807, 5.947, 24.651], [3.558, 6.268, 22.835], [1.805, 3.508, 24.591], [7.058, 6.268, 22.843], [1.766, 4.976, 20.824], [3.552, 3.537, 22.641], [0.056, 4.796, 24.22], [5.21, 10.198, 20.662], [0.058, 8.788, 22.65], [8.77, 2.39, 20.933], [0.032, 3.803, 20.529], [3.555, 4.797, 24.222], [5.307, 2.133, 23.129], [0.02, 2.429, 18.972], [3.582, 2.376, 19.441], [7.06, 10.05, 24.234], [5.491, 2.367, 20.968], [1.807, 2.132, 23.122], [7.065, 9.026, 20.476], [1.812, 8.758, 24.599], [8.807, 3.509, 24.594], [0.054, 3.538, 22.637], [5.306, 6.396, 19.453], [7.116, 3.588, 16.97], [10.49, 8.904, 20.498], [8.896, 10.155, 20.609], [7.057, 3.542, 22.643], [7.059, 1.018, 22.844], [8.81, 8.76, 24.607], [8.794, 4.906, 20.546], [1.67, 10.174, 20.468], [7.057, 4.798, 24.227], [7.041, 3.802, 20.521], [3.5, 9.136, 20.532], [8.796, 7.675, 20.958], [8.813, 0.701, 24.655], [10.36, 3.214, 16.91], [1.672, 2.403, 20.975], [7.0, 0.0, 18.983], [7.036, 2.515, 18.908], [6.158, 4.922, 15.855], [3.567, 8.791, 22.648], [0.175, 7.572, 18.997], [8.81, 7.387, 23.135], [8.485, 3.444, 15.247], [0.634, 6.922, 14.584], [1.242, 8.653, 14.709], [3.793, 0.733, 13.923], [2.949, 7.612, 15.223], [5.251, 9.294, 16.455], [5.067, 6.017, 13.545], [2.091, 2.534, 17.441], [10.158, 9.669, 14.6], [9.923, 0.066, 16.374], [6.603, 9.302, 15.175], [3.695, 7.789, 19.039], [0.698, 4.603, 15.806], [3.386, 4.39, 16.105], [8.095, 9.837, 16.129], [8.759, 6.273, 18.87], [1.763, 6.31, 19.204], [2.527, 9.885, 13.858], [6.93, 7.638, 19.006], [3.325, 8.709, 17.111], [0.432, 5.002, 18.794], [3.345, 1.806, 15.339], [6.647, 5.01, 18.724], [8.811, 4.433, 17.555], [7.188, 9.315, 13.236], [2.128, 5.721, 15.408]]}, "structure_after_r2SCAN": {"cell_angstrom": [10.5, 10.5, 30.0], "elements": "O O O O O Si O Si O O O O Si O Si O Si O Si O O O O Si O Si Si Si O Si O O O Si O Si Si O Si Si O O Si O O Si O Si O O O O O O O Si Si O O O O Si O O O O O O Si O O Si O Hf O O O O Hf Hf O O Hf O O Hf O O Hf O Hf O O O O O Hf O Hf O O O O O O O Hf O O O Hf Hf Hf O O Hf O Hf Hf O O O Hf Hf Hf O O O O O O Hf Hf Hf O O Hf O O O O O O Hf O O Ta Ta O O O O O Ta Ta O O O O Dy Ta O O Dy O O O O O Ta", "tags": "00010111010101100110000000010110111000000010110111001100010111111011110112222121121122112121222212112222122121122112121222111122211211121111121211111111111111111111111111", "positions_angstrom": [[1.98, 3.914, 8.102], [7.871, 2.614, 8.22], [5.545, 5.747, 6.724], [4.712, 7.666, 10.154], [4.013, 0.08, 6.144], [2.188, 2.248, 11.31], [4.132, 5.01, 11.109], [10.288, 4.202, 11.467], [9.98, 6.447, 5.342], [7.433, 5.356, 13.582], [4.756, 4.007, 8.491], [3.296, 5.124, 18.895], [0.583, 4.335, 8.831], [6.689, 9.251, 10.502], [3.789, 8.351, 11.284], [0.914, 9.46, 9.081], [7.845, 2.907, 6.605], [0.923, 3.086, 11.822], [2.064, 10.418, 9.639], [8.814, 4.104, 6.084], [8.344, 1.584, 5.769], [6.611, 7.559, 8.401], [1.002, 4.284, 5.688], [5.262, 9.753, 6.76], [1.362, 9.98, 6.568], [8.335, 0.04, 6.292], [10.143, 5.045, 6.182], [6.918, 2.16, 11.493], [5.351, 8.254, 6.136], [6.164, 5.8, 14.463], [7.52, 2.856, 12.802], [2.798, 0.661, 8.395], [9.713, 4.481, 12.942], [6.281, 9.742, 12.008], [3.24, 1.8, 12.475], [9.176, 7.733, 5.98], [5.084, 4.227, 6.922], [10.095, 8.07, 7.277], [2.203, 3.553, 6.514], [0.196, 9.522, 7.633], [6.27, 3.27, 6.354], [4.989, 9.603, 8.347], [3.248, 2.695, 16.44], [9.394, 0.018, 7.547], [8.127, 1.624, 10.514], [4.516, 3.78, 10.1], [2.123, 1.965, 6.209], [3.644, 5.735, 12.492], [6.103, 0.844, 11.927], [5.878, 3.102, 10.673], [6.756, 10.362, 6.631], [8.835, 9.25, 5.363], [3.01, 7.195, 12.051], [8.478, 1.523, 16.94], [10.26, 2.956, 9.004], [2.582, 0.539, 6.796], [6.294, 7.138, 6.854], [2.937, 9.461, 10.551], [7.734, 7.048, 6.173], [4.708, 9.261, 12.302], [8.843, 4.006, 10.638], [8.313, 4.008, 13.65], [6.493, 7.249, 15.108], [2.496, 5.083, 13.407], [1.448, 0.986, 10.646], [10.331, 5.324, 7.785], [3.195, 2.853, 10.21], [0.634, 5.05, 10.308], [8.753, 2.772, 9.558], [5.401, 0.22, 14.43], [3.7, 4.014, 6.106], [5.785, 8.562, 9.344], [0.053, 1.473, 15.535], [1.543, 7.24, 22.912], [5.04, 0.557, 24.44], [-0.208, 0.871, 22.614], [5.039, 3.364, 24.378], [5.079, 4.829, 20.721], [8.543, 1.99, 22.907], [5.027, 1.067, 19.002], [10.172, 10.38, 18.136], [1.54, 0.558, 24.435], [3.291, 3.756, 20.418], [1.884, 6.425, 17.126], [5.044, 8.618, 24.386], [5.044, 7.241, 22.917], [4.73, 2.354, 17.102], [3.204, 10.31, 18.48], [3.293, 9.906, 24.012], [1.606, 7.449, 20.699], [-0.206, 9.908, 24.01], [1.012, 9.25, 16.247], [3.292, 0.872, 22.62], [8.543, 5.805, 24.437], [5.038, 5.804, 24.44], [6.796, 8.649, 22.435], [1.553, 1.158, 18.992], [-0.208, 6.124, 22.618], [8.459, 1.016, 18.981], [5.052, 7.54, 20.824], [1.541, 5.804, 24.433], [3.292, 6.124, 22.617], [1.539, 3.365, 24.373], [6.792, 6.125, 22.625], [1.524, 4.831, 20.618], [3.286, 3.394, 22.423], [-0.21, 4.654, 24.002], [4.946, 10.054, 20.446], [-0.208, 8.645, 22.432], [8.503, 2.234, 20.715], [-0.227, 3.668, 20.322], [3.288, 4.654, 24.004], [5.041, 1.99, 22.911], [-0.262, 2.339, 18.752], [3.292, 2.175, 19.266], [6.794, 9.907, 24.016], [5.217, 2.236, 20.745], [1.541, 1.989, 22.904], [6.807, 8.881, 20.253], [1.546, 8.616, 24.381], [8.541, 3.366, 24.376], [-0.213, 3.395, 22.419], [5.043, 6.238, 19.256], [6.897, 3.44, 16.834], [10.254, 8.754, 20.296], [8.669, 9.996, 20.339], [6.79, 3.398, 22.425], [6.792, 0.875, 22.626], [8.544, 8.617, 24.389], [8.524, 4.759, 20.356], [1.42, 10.021, 20.306], [6.79, 4.655, 24.009], [6.781, 3.654, 20.315], [3.248, 8.995, 20.324], [8.549, 7.526, 20.737], [8.547, 0.558, 24.437], [10.102, 3.128, 16.681], [1.371, 2.252, 20.756], [6.746, -0.142, 18.791], [6.784, 2.352, 18.712], [5.957, 4.725, 15.652], [3.301, 8.648, 22.43], [-0.051, 7.453, 18.777], [8.544, 7.244, 22.918], [8.423, 3.403, 15.15], [0.437, 6.808, 14.371], [1.026, 8.542, 14.463], [3.685, 0.547, 13.792], [2.723, 7.493, 15.029], [5.041, 9.108, 16.368], [4.929, 5.974, 13.436], [1.84, 2.395, 17.249], [9.957, 9.588, 14.383], [9.756, -0.038, 16.166], [6.449, 9.136, 15.151], [3.432, 7.619, 18.848], [0.477, 4.538, 15.651], [3.156, 4.211, 15.872], [7.957, 9.605, 16.115], [8.529, 6.143, 18.704], [1.525, 6.163, 19.026], [2.366, 9.747, 13.636], [6.673, 7.476, 18.814], [3.064, 8.563, 16.94], [0.166, 4.899, 18.612], [3.13, 1.573, 15.206], [6.376, 4.843, 18.521], [8.558, 4.278, 17.452], [7.11, 9.183, 13.244], [1.933, 5.608, 15.241]]}, "notes_on_the_results": {"known_limit": "Where our DFT code holds a lanthanide's 4f shell in the core, it uses pslibrary's PAW files with an added f projector. That projector was set by agreement with VASP, so a repeat in VASP isn't wholly independent. "}, "run_times": ["melt and quench of 2 cells with the learned potential PET-MAD, 64 runs (170 atoms): 2,599 to 6,915 s each on 4 vCPUs (AMD EPYC, Intel Xeon).", "r²SCAN relaxation in our DFT code, 128 runs (170 atoms): 125 to 1,267 s each on 16 vCPUs (AMD EPYC, Intel Xeon).", "HSE06 single point in our DFT code, 4 runs (170 atoms): 543 to 1,200 s each on 16 vCPUs (AMD EPYC, Intel Xeon)."]}